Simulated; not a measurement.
{"formula": "Ti3Sn7O20", "space_group": "Cmmm", "property": "Bader charges", "method": {"name": "r²SCAN, with Bader's analysis of the density", "program": "our DFT code", "known_error": "In our tests on over 100 crystals, our DFT code's and VASP's mean charges of an element differed by 0.01 e in the median, and by about 0.3 e at most, in perchlorates, where our DFT code's match a calculation with all the electrons."}, "notes": ["A Bader charge is not an oxidation state: in a salt it's usually smaller, and in an alloy it also counts how the atoms share the space.", "Our own script averages the atoms' charges, and gives any maximum of the density on a bond between two like atoms of a non-metal or metalloid to those atoms.", "The values leave out spin–orbit coupling.", "The remaining notes are on the crystal's structure and ground state.", "The gap in r²SCAN is typically 20 to 30% too narrow, by our tests."], "values": {"mean_charges_e": {"Ti": 2.41, "Sn": 2.62, "O": -1.28}, "mean_basin_volumes_Å3": {"Ti": 6.9, "Sn": 9.8, "O": 12.9}}, "structure": {"cell": {"a": 6.657, "b": 6.662, "c": 15.678}, "sites": [["Ti", "2a", 0, 0, 0], ["Ti", "4l", 0, 0.5, 0.2995], ["Sn", "2c", 0.5, 0, 0.5], ["Sn", "4k", 0, 0, 0.1993], ["Sn", "4k", 0, 0, 0.3975], ["Sn", "4l", 0, 0.5, 0.0995], ["O", "4h", 0.1942, 0, 0.5], ["O", "4i", 0, 0.2972, 0], ["O", "8n", 0, 0.3088, 0.2032], ["O", "8n", 0, 0.3092, 0.3955], ["O", "8o", 0.1912, 0, 0.0959], ["O", "8o", 0.2029, 0, 0.2987]], "relaxed_in": "r²SCAN", "starting_structure": "a calculated one from the Materials Project"}, "ground_state": {"method": "r²SCAN", "program": "our DFT code", "energy_above_hull_meV_per_atom": 30, "magnetic_order": "none"}, "run_times": {"this_property": ["Our DFT code, r²SCAN single point with Bader charges (30 atoms, 120 k-points): 15 s on 16 vCPUs (AMD EPYC)."]}}